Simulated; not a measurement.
{"formula": "ZnH2Se2O8", "space_group": "P2_1/c", "property": "lattice thermal conductivity", "of": {"temperature_K": 600}, "method": {"name": "the phonons' Boltzmann equation with three-phonon, four-phonon and isotope scattering, and wave-like tunnelling between branches, on forces from r²SCAN", "program": "The DFT code, phono3py 4.13 and FourPhonon 1.3, with our own scripts for the force constants", "known_error": "In our tests near 300 K, some in PBEsol, crystals that were too anharmonic for this method or had imaginary modes came out at 0.3 to 4 times the measured value."}, "notes": ["An element's sites are numbered in the order in which the structure lists them.", "Wavevectors q are in the reciprocal axes of the conventional cell.", "The remaining notes are on the crystal's structure and ground state.", "The gap in r²SCAN is typically 20 to 30% too narrow, by our tests."], "caution": "Some of these results are doubtful; see the notes after them.", "values": {"conductivity_W_per_m_K": null}, "structure": {"cell": {"a": 5.053, "b": 8.673, "c": 8.266, "beta": 118.89}, "sites": [["Zn", "2a", 0, 0, 0], ["H", "4e", 0.4277, 0.0092, 0.6429], ["Se", "4e", 0.3305, 0.6833, 0.2852], ["O", "4e", 0.0388, 0.6347, 0.3068], ["O", "4e", 0.3086, 0.5883, 0.0965], ["O", "4e", 0.3138, 0.6353, 0.7253], ["O", "4e", 0.3474, 0.1442, 0.0333]], "relaxed_in": "r²SCAN", "starting_structure": "a measured one from the Crystallography Open Database"}, "ground_state": {"method": "r²SCAN", "program": "dft", "energy_above_hull_meV_per_atom": 15, "magnetic_order": "none"}, "notes_on_the_results": {"notes": ["The conductivity isn't settled, since the calculation gives its phonons a mean width of 19.5% of their frequencies, counting none as over 100%, which is too wide for the method, whose limit is 8%. That width may be the method's error, since the crystal has stiff bonds, with phonons up to 3163 cm⁻¹, and where such bonds swing, as in a molecular ion, this method can overstate four-phonon scattering. Without four-phonon scattering, whose calculated rates are unsure once they are so high, the mean width would be 6.3%. The fitted force constants give no imaginary phonon.", "The solution itself came to 1.17 W/(m K), as a mean over directions. That and the figures below may be far off, and count as no values. In our tests, crystals that were too anharmonic mostly came out at 0.4 to 0.9 times their measured conductivities, but CuI at 4 times. The force constants were fitted to the forces in 70 randomly displaced supercells, with Born charges found by perturbation theory with r²SCAN.", "By direction, the solution came to 1.09 W/(m K) along a, 1.61 along b and 0.77 along c, and its principal values are 0.75, 1.13 and 1.61. The lowest lies 11° from c.", "The heat capacity is 2.83 MJ/(m³ K). In displacements as large as classical thermal motion's, the cubic forces are 24% of the harmonic ones. The strongest bonds set that figure, which says little of a loosely held atom. Over all the modes, most of which carry little heat, the phonons' widths are on average 19.5% of their frequencies, and would be 6.3% without four-phonon scattering. Four-phonon collisions make 47% of the scattering of those that carry the heat.", "Half of the heat is carried by phonons below 40 cm⁻¹, and nine tenths below 231, in a spectrum that reaches 3163 and whose widest gap runs from 1311 to 3070. Half is carried by free paths of over 3.2 nm, in modes that hold 0.63% of the heat capacity. Half is carried by phonons that are faster than 2.1 km/s, and half by those that live longer than 1.7 ps. These medians follow whichever modes still carry the heat, so more scattering can raise them. Those figures are of the mean over directions. In the worst one, half of the heat is carried by modes that hold 0.33% of the heat capacity, and the carriers' velocities have a median component that way of 1.4 km/s, and their lifetimes a median of 1.9 ps. In the best, those are 0.55%, 1.5 km/s and 0.99 ps.", "By frequency, in steps of 50 cm⁻¹ from zero, the shares of the heat are 59, 20, 5, 4, 3, 2, 2 and 1%, with 4% above 400. By branch, counted from the lowest at each wavevector, the first 6 carry 22, 24, 22, 3, 3 and 1%, and the other 72 together 25%.", "These are the 8 modes with the largest shares of the heat on this mesh of 225 wavevectors, each with its number of equivalent wavevectors, its frequency, speed and lifetime, and their joint share: branch 3 at q = (1/9, 0, 0), ×2, 34 cm⁻¹, 4.1 km/s, 5.3 ps, 5.3%; branch 3 at q = (0, 1/5, 0), ×2, 40 cm⁻¹, 4.9 km/s, 2.6 ps, 3.6%; branch 1 at q = (1/9, 0, 0), ×2, 19 cm⁻¹, 2.2 km/s, 11 ps, 3.2%; branch 3 at q = (1/9, 0, −1/5), ×2, 36 cm⁻¹, 3.9 km/s, 3.2 ps, 3.1%; branch 2 at q = (1/9, 1/5, 0), ×4, 28 cm⁻¹, 2.5 km/s, 4.8 ps, 3.0%; branch 3 at q = (0, 0, 1/5), ×2, 29 cm⁻¹, 3.1 km/s, 4.6 ps, 2.9%; branch 2 at q = (0, 1/5, 0), ×2, 20 cm⁻¹, 2.4 km/s, 8.0 ps, 2.8%; branch 1 at q = (0, 0, 1/5), ×2, 20 cm⁻¹, 2.1 km/s, 8.0 ps, 2.3%. The modes nearest Γ also stand for the longer waves that the mesh misses, so their shares, and those of the lowest frequencies, depend on the mesh. The four-phonon rates are sampled at random, so the lifetime and share of a mode that is scattered mostly that way can be far off.", "It would be 40% higher without four-phonon scattering, the same with one isotope of each element, and the same by relaxation times, which treat every collision as resisting the flow. Tunnelling between modes gives 70% of it, or 0.82 W/(m K), which is left out of the shares of the heat above. Our own correction for the longest sound waves, which phono3py's mesh samples poorly, gives 5% of the conductivity. In grains of 100 nm, whose walls scatter every phonon, it is 1.14 W/(m K), or 97% as much. That includes 0.82 W/(m K) of tunnelling, which was calculated again with the walls' scattering added to the modes' widths. Of the heat in those grains, tunnelling aside, half is carried below 43 cm⁻¹ and nine tenths below 247, and the lowest three branches carry 66%. With tunnelling, the conductivity within such a grain is 1.05 W/(m K) along a, 1.59 along b and 0.75 along c. Tunnelling isn't calculated again for the mean values without four-phonon scattering and with one isotope of each element, but is held at 0.82 W/(m K).", "By the fitted force constants, the lowest optical mode at Γ is 48 cm⁻¹, with 53% of its kinetic energy on Se and 46% on O (16% on O1 and 13% on O2); and the lowest mode of the waves that double the cell, at q = (0, 1/2, 0), is 40 cm⁻¹, moving the atoms mostly along c, with 46% of its kinetic energy on Se, 41% on O (13% on O1 and 12% on O2) and 12% on Zn. Under 40 cm⁻¹ the fit can be off by tens of cm⁻¹, and can hide a weak instability. A mode can be low because its atoms are heavy, so these shares needn't show which atom is held most loosely.", "At 600 K its phonons are strongly damped. Heat then also shifts their frequencies, which is left out, and can change the value by a third or more. The widths and the four-phonon share may be too high, and the conductivity too low, since the crystal has stiff bonds, with phonons up to 3163 cm⁻¹, and where such bonds swing, as in a molecular ion, this method can overstate four-phonon scattering. Hydrogen's zero-point motion is large, and its effect on the force constants is left out. In our test, r²SCAN gave LiH 1.5 times its measured conductivity, and NaH 3 times a pressed pellet's.", "A separate calculation of its harmonic spectrum, by frozen waves, found no imaginary mode at its own wavevectors."]}, "run_times": {"this_property": ["Drawing of randomly displaced supercells: 4 s on 4 vCPUs (AMD EPYC).", "r²SCAN single point, 74 runs: from 8 s (78 atoms, 6 k-points) to 23 s (130 atoms, 4 k-points) on 16 vCPUs, summing to 17 min.", "r²SCAN DFPT permittivity and Born charges with their ground state (26 atoms, 36 k-points, further k-points of its own for the field's response): 20 s on 16 vCPUs (AMD EPYC).", "phono3py and FourPhonon, phonon Boltzmann transport with three-phonon scattering and randomly sampled four-phonon processes, after a fit of force constants to given forces (26 atoms, 225 three-phonon q-points): 6.0 min on 16 vCPUs (Intel Xeon).", "Together these used 6.1 vCPU-hours."]}}